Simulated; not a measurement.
{"material": "amorphous Ge₃₇Se₄₉Te₁₄", "family": "infrared chalcogenide glasses", "design": {"base": "Se", "second": "Ge", "second_percent": 37, "third": "Te", "third_percent": 14, "fourth": null, "fourth_percent": 0}, "nominal_atomic_percent": {"Ge": 37.0, "Se": 49.0, "Te": 14.0}, "method": "One cell of this glass, which learned potentials quenched from the melt and DFT then relaxed. One cell's values scatter about the glass's. The melts were cooled under a load, which was chosen to bring six trial glasses near their measured densities. So fast a quench leaves more disorder than a real glass has, and the composition may really crystallise or unmix. VASP then calculated the cells in r²SCAN+rVV10 at one k-point, without spin. A cell counts as relaxed if no force is over 0.15 eV/Å. A learned potential proposes how the ions follow a strain or a field, and directions in which it slides are pinned. That can leave one cell's modulus a fifth too high. The moduli are Voigt's averages, an upper bound. Neighbours are counted within 0.4 Å of the sum of their covalent radii but not across four-membered rings, and their means are over the atoms. The mean bond length averages each kind of bond's median. The formation energy is from the elements' crystals and molecules, whose runs had their own cutoff and k-meshes, with no correction. The electrons' responses are plain r²SCAN's. The spectrum is of independent electrons on a finer mesh, with the empty bands raised by HSE06's shift. Tauc's line is fitted where α is 100,000 to 400,000 per cm. The index is at 1550 nm, from that spectrum alone. The index leaves out the defects' absorption, below the Tauc gap or under 0.25 eV in r²SCAN. A nearly gapless cell's index can be a fifth from the others'.", "check_against_measurements": {"summary": "Against measurements on chalcogenide films and glasses, this method's mean error, and its root-mean-square error in a change, were: density 3% low and 4% (32 cases, and 1 with no value); Young's modulus 14% low and 20% (32 cases); index 7% high and 11% (18 cases); dielectric constant κ 4% high and 24% (8 cases, and 2 with no value); Tauc gap 22% low and 29% (27 cases). Over amorphous materials of all sorts, they were 1% high and 2% for 50 bond lengths, and 1% high and 13% for 53 coordination numbers. Between like materials the Tauc gap did no better than predicting no change. There were too few cases to judge dielectric constant κ. No formation energy or thermal conductivity was compared.", "properties": {"density": {"bar": "met", "least_change_taken_as_resolved": "10%"}, "Young's modulus": {"bar": "missed, with an error in a change of 20%, against a bar of 13% and 44% for predicting no change", "least_change_taken_as_resolved": "22%"}, "refractive index": {"bar": "missed, with an error in a change of 11%, against a bar of 3.5% and 22% for predicting no change", "least_change_taken_as_resolved": "13%"}, "mean bond length": {"bar": "missed, with an error in a change of 2.7% among films, against a bar of 2% and 22% for predicting no change", "least_change_taken_as_resolved": "4%"}, "mean coordination number": {"bar": "missed, with an error in a change of 13% (15% among films), against a bar of 10% and 69% for predicting no change", "least_change_taken_as_resolved": "17%"}}, "failed": {"Tauc gap, between like materials": "an error in a change of 29%, against a bar of 9% and 24% for predicting no change"}}, "atoms_in_the_cell": {"Ge": 37, "Se": 49, "Te": 14}, "density_g_per_cm3": 4.469, "youngs_modulus_gpa": 19.355, "mean_coordination": 2.68, "mean_bond_length_angstrom": 2.442, "formation_energy_ev_per_atom": -0.138, "bulk_modulus_gpa": 13.36, "shear_modulus_gpa": 7.689, "failures": [], "structure_from_the_learned_potential": {"cubic_cell_side_angstrom": 14.475, "positions_angstrom": {"Ge": [[3.323, 11.946, 1.599], [12.658, 10.355, 3.456], [1.006, 3.539, 12.309], [12.418, 2.843, 1.417], [5.78, 4.212, 8.425], [13.469, 1.428, 10.15], [3.305, 12.71, 12.883], [13.977, 10.917, 6.342], [1.467, 2.369, 3.274], [6.957, 11.695, 6.169], [9.946, 3.743, 10.03], [11.289, 0.301, 9.477], [7.621, 11.851, 0.042], [0.934, 8.261, 11.926], [6.265, 0.657, 6.753], [2.559, 9.421, 14.095], [5.526, 12.911, 0.852], [5.813, 3.073, 4.3], [8.794, 3.224, 0.842], [13.942, 8.925, 9.093], [11.773, 3.467, 7.546], [5.368, 12.139, 8.055], [3.852, 4.319, 11.337], [10.212, 14.334, 0.656], [7.297, 9.357, 8.588], [7.107, 5.836, 10.113], [11.145, 6.294, 1.523], [4.042, 4.717, 5.098], [7.188, 5.062, 3.496], [5.949, 8.036, 5.115], [0.541, 5.018, 1.072], [13.439, 7.474, 5.287], [2.005, 11.38, 9.576], [10.367, 12.326, 12.174], [4.159, 0.02, 3.685], [11.431, 9.542, 0.266], [14.024, 1.637, 6.429]], "Se": [[7.939, 13.836, 5.674], [4.28, 10.482, 12.809], [9.372, 12.311, 1.611], [1.698, 12.902, 0.143], [12.534, 3.69, 9.929], [0.26, 9.465, 4.313], [0.549, 10.239, 13.139], [2.314, 7.131, 13.513], [12.296, 12.122, 4.956], [7.484, 9.522, 14.093], [9.292, 1.454, 10.02], [9.257, 3.842, 3.086], [2.68, 13.347, 10.722], [3.038, 9.606, 1.881], [1.699, 4.477, 4.32], [11.708, 13.93, 13.307], [3.122, 3.336, 13.395], [14.125, 11.232, 9.754], [0.333, 2.368, 1.078], [11.498, 0.861, 2.415], [13.504, 7.41, 10.865], [7.053, 2.939, 6.644], [0.003, 1.33, 12.271], [6.288, 14.008, 2.801], [2.666, 12.67, 3.722], [11.159, 10.098, 12.416], [1.49, 8.175, 8.082], [5.167, 2.704, 10.213], [8.007, 6.841, 4.874], [6.607, 6.232, 1.465], [8.744, 10.407, 7.046], [4.034, 6.981, 4.184], [13.664, 3.998, 6.266], [8.517, 4.572, 11.698], [3.496, 1.776, 2.226], [13.911, 4.996, 13.285], [10.761, 12.498, 9.78], [6.139, 10.932, 9.941], [4.027, 0.75, 5.921], [8.277, 1.058, 0.042], [12.798, 7.621, 0.248], [1.714, 4.582, 10.297], [3.626, 4.722, 7.474], [8.065, 12.849, 12.397], [12.748, 11.263, 1.294], [0.36, 0.618, 4.466], [4.987, 14.275, 13.454], [12.96, 4.812, 2.688], [5.967, 14.289, 8.912]], "Te": [[9.895, 5.192, 7.819], [0.912, 0.923, 8.473], [11.454, 0.813, 6.82], [10.967, 3.865, 13.949], [2.909, 11.788, 7.206], [2.874, 8.909, 10.109], [8.746, 7.896, 10.115], [5.341, 8.0, 7.612], [12.14, 8.934, 7.285], [6.474, 4.122, 0.111], [5.157, 6.554, 11.681], [6.076, 10.447, 4.058], [11.175, 8.254, 3.932], [9.15, 8.785, 1.39]]}}, "structure_relaxed_by_dft": {"cubic_cell_side_angstrom": 14.581, "positions_angstrom": {"Ge": [[3.393, 12.011, 1.483], [12.391, 10.481, 3.679], [1.214, 3.611, 12.274], [12.568, 2.85, 1.407], [5.958, 4.458, 8.256], [13.567, 1.706, 10.09], [3.39, 12.651, 12.794], [12.208, 11.375, 6.82], [1.465, 2.325, 3.291], [6.998, 11.685, 6.293], [10.087, 3.782, 10.129], [11.563, 0.282, 9.458], [7.839, 11.961, 0.098], [0.857, 8.312, 11.992], [6.33, 0.626, 6.634], [2.507, 9.451, 14.158], [5.631, 12.93, 0.745], [5.859, 3.098, 4.216], [8.936, 3.35, 0.869], [14.046, 8.821, 9.016], [11.271, 3.1, 7.423], [5.375, 12.284, 8.083], [4.152, 4.478, 11.45], [10.328, 0.006, 0.749], [7.286, 9.424, 8.954], [7.481, 6.004, 10.343], [11.298, 6.275, 1.321], [4.024, 4.626, 5.134], [7.284, 5.112, 3.571], [5.977, 7.994, 5.349], [0.683, 4.91, 0.976], [14.145, 8.247, 5.478], [2.056, 11.305, 9.508], [10.611, 12.563, 12.432], [4.194, 0.039, 3.56], [11.637, 9.631, 0.415], [13.918, 1.683, 6.323]], "Se": [[7.976, 13.764, 5.667], [4.297, 10.403, 12.845], [9.561, 12.517, 1.659], [1.809, 12.946, 14.547], [12.534, 3.88, 9.832], [14.218, 10.871, 5.2], [0.548, 10.362, 13.138], [2.157, 7.171, 13.627], [10.733, 11.66, 4.811], [7.769, 9.592, 14.523], [9.551, 1.435, 9.988], [9.398, 3.959, 3.121], [2.631, 13.306, 10.668], [2.996, 9.688, 1.842], [1.655, 4.399, 4.382], [11.871, 14.24, 13.535], [3.274, 3.342, 13.417], [14.26, 11.166, 9.525], [0.356, 2.271, 1.088], [11.571, 0.969, 2.551], [13.597, 7.424, 10.884], [7.16, 2.842, 6.423], [0.232, 1.417, 12.091], [6.314, 14.1, 2.699], [2.682, 12.81, 3.558], [11.379, 10.334, 12.741], [1.55, 8.075, 8.105], [5.523, 2.973, 10.295], [8.084, 6.956, 4.913], [6.687, 6.312, 1.578], [8.689, 10.323, 7.259], [4.04, 6.987, 4.411], [12.939, 3.778, 5.81], [8.94, 4.679, 11.966], [3.503, 1.83, 2.176], [14.134, 4.924, 13.315], [11.075, 12.609, 10.079], [6.013, 11.137, 10.035], [4.079, 0.633, 5.822], [8.358, 1.166, 0.157], [12.837, 7.658, 14.535], [1.999, 4.797, 10.386], [3.603, 4.411, 7.45], [8.271, 12.936, 12.546], [13.054, 11.209, 1.555], [0.447, 0.555, 4.517], [5.113, 14.183, 13.335], [13.162, 4.917, 2.52], [5.794, 14.516, 8.821]], "Te": [[9.678, 5.196, 7.987], [0.912, 1.695, 8.365], [11.972, 14.497, 6.861], [11.112, 3.864, 14.004], [2.995, 11.724, 7.162], [2.873, 8.841, 10.196], [8.715, 8.389, 10.769], [5.469, 7.881, 7.887], [12.174, 8.324, 7.33], [6.633, 4.256, 0.137], [5.426, 6.686, 11.947], [5.978, 10.402, 4.273], [11.857, 7.929, 3.888], [9.426, 9.035, 1.786]]}}, "run_times": ["melt and quench on a learned NEP in LAMMPS, and an anneal on PET-MAD-S 1.6, 6 runs (100 atoms): 724 to 750 s each on 4 vCPUs (Intel Xeon).", "r²SCAN+rVV10 relaxation in VASP, 6 runs (100 atoms): 567 to 2,124 s each on 16 vCPUs (AMD EPYC, Intel Xeon).", "r²SCAN response to a field in VASP, 4 runs (100 atoms): 1,152 to 2,953 s each on 16 vCPUs (AMD EPYC, Intel Xeon).", "r²SCAN+rVV10 force constants in VASP, 4 runs (100 atoms): 551 to 948 s each on 16 vCPUs (AMD EPYC, Intel Xeon).", "r²SCAN+rVV10 elastic constants in VASP, 6 runs (100 atoms): 858 to 1,275 s each on 16 vCPUs (AMD EPYC, Intel Xeon).", "HSE06 levels in VASP, 4 runs (100 atoms): 201 to 337 s each on 16 vCPUs (AMD EPYC, Intel Xeon).", "r²SCAN optical spectrum in VASP, 4 runs (100 atoms): 471 to 661 s each on 16 vCPUs (AMD EPYC, Intel Xeon)."]}